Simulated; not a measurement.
{"formula": "Mn4InGeC2", "space_group": "P-6m2", "property": "Bader charges", "method": {"name": "r²SCAN, with Bader's analysis of the density", "program": "our DFT code", "known_error": "In our tests on over 100 crystals, our DFT code's and VASP's mean charges of an element differed by 0.01 e in the median, and by about 0.3 e at most, in perchlorates, where our DFT code's match a calculation with all the electrons."}, "notes": ["Sites are numbered by element in the order of the structure's list, and are given only where an element's atoms differ by 0.05 e or more.", "A Bader charge is not an oxidation state: in a salt it's usually smaller, and in an alloy it also counts how the atoms share the space.", "Our own script averages the atoms' charges, and gives any maximum of the density on a bond between two like atoms of a non-metal or metalloid to those atoms.", "Electrons between the atoms, as in an electride, count as an atom's unless the density has a maximum there.", "The remaining notes are on the crystal's structure and ground state.", "r²SCAN can give a metal moments that are too large, or that the real one lacks, and can choose the wrong order."], "caution": "The crystal's structure or ground state is in some doubt; see the notes after the results.", "values": {"mean_charges_e": {"Mn": 0.87, "In": -0.2, "Ge": -0.45, "C": -1.41}, "charges_of_unlike_sites_e": {"Mn1": 0.89, "Mn2": 0.84}, "mean_basin_volumes_Å3": {"Mn": 9.9, "In": 20.4, "Ge": 16.9, "C": 10.1}}, "structure": {"cell": {"a": 3.014, "c": 12.339}, "sites": [["Mn", "2g", 0, 0, 0.3497], ["Mn", "2h", "1/3", "2/3", 0.1853], ["In", "1a", 0, 0, 0], ["Ge", "1d", "1/3", "2/3", 0.5], ["C", "2i", "2/3", "1/3", 0.2619]], "relaxed_in": "r²SCAN", "starting_structure": "a calculated one from the Open Quantum Materials Database"}, "ground_state": {"method": "r²SCAN", "program": "our DFT code", "energy_above_hull_meV_per_atom": 64, "magnetic_order": "antiferromagnetic", "kind_of_order_is_decided_in_this_method": false}, "notes_on_the_results": {"notes": ["The remaining notes are on the crystal's structure and ground state.", "The magnetic order is undecided, since the lowest states are too close to rank with confidence."]}, "run_times": {"this_property": ["Our DFT code, r²SCAN single point with Bader charges (8 atoms, 1,024 k-points, spin-polarised): 47 s on 16 vCPUs (AMD EPYC)."]}}